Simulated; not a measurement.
{"material": "amorphous C₆₂H₂₁Si₁₇ at 2.788 g/cm³", "nominal_atomic_percent": {"C": 62.0, "H": 21.0, "Si": 17.0}, "how_its_cells_were_made": "Learned potentials (NEPs) cooled 6 melts of about 115 atoms (starting temperature 4000 K) at 8.8 to 35 K/ps, at the stated density. Of several coolings of each, the amorphous one of lowest energy was annealed by the learned potential PET-MAD. The amorphous ones were 5 from NEP89. VASP, in r²SCAN+rVV10 without spin, then relaxed each glass's atoms at 0 K. Springs hindered gas molecules from forming while it was hot. The density is an input. So fast a quench leaves far more dangling bonds than a real film has, and the composition may really crystallise or unmix.", "remarks": ["Some of these results are doubtful; see the notes after them."], "cell": "Number 5 of 5. One cell's values scatter about the glass's.", "atoms_in_the_cell": {"C": 70, "H": 24, "Si": 19}, "structure": {"method": "A learned potential's quench, last relaxed in r²SCAN+rVV10 by our DFT code.", "cubic_cell_side_angstrom": 9.409, "positions_angstrom": {"C": [[2.78, 4.89, 0.91], [5.08, 5.98, 0.21], [3.37, 5.7, 8.03], [1.86, 8.18, 0.58], [6.9, 1.56, 6.26], [1.46, 4.09, 7.45], [7.35, 3.89, 2.06], [7.56, 0.22, 6.33], [5.19, 0.64, 4.67], [1.9, 3.19, 8.57], [5.64, 8.29, 8.88], [2.95, 2.62, 5.65], [4.03, 6.89, 7.74], [1.58, 3.28, 6.12], [3.89, 5.08, 9.21], [2.72, 9.34, 0.38], [7.53, 5.17, 1.41], [5.36, 0.04, 7.96], [3.03, 2.33, 0.71], [7.72, 7.21, 6.25], [1.26, 7.5, 3.13], [6.71, 3.58, 3.23], [9.0, 4.24, 4.88], [5.06, 7.49, 4.36], [7.65, 9.34, 0.24], [1.85, 5.09, 4.17], [4.11, 3.54, 6.15], [7.92, 1.51, 3.47], [0.64, 6.94, 5.47], [0.49, 2.74, 2.58], [1.04, 3.96, 4.83], [8.66, 9.18, 1.2], [8.71, 7.06, 5.17], [2.08, 3.59, 0.66], [8.41, 8.04, 1.93], [6.2, 3.57, 8.4], [4.92, 7.17, 8.79], [6.72, 8.34, 0.36], [7.97, 2.81, 1.32], [0.74, 3.62, 1.42], [5.8, 8.64, 5.0], [1.4, 8.98, 3.7], [3.18, 2.31, 8.58], [1.74, 5.96, 1.03], [2.25, 1.15, 1.15], [7.07, 7.61, 1.59], [5.86, 6.18, 4.56], [9.03, 0.34, 6.66], [6.73, 6.23, 2.08], [8.25, 6.87, 3.87], [6.02, 1.88, 5.06], [1.17, 2.73, 3.92], [6.93, 8.48, 5.75], [9.07, 3.27, 0.41], [3.67, 7.83, 6.81], [4.12, 9.22, 7.08], [7.02, 6.37, 3.59], [5.41, 3.26, 5.45], [6.66, 0.64, 7.46], [9.22, 7.11, 2.76], [2.21, 9.07, 5.01], [2.12, 5.45, 7.45], [2.08, 7.25, 1.78], [1.68, 6.6, 4.4], [8.95, 1.13, 7.96], [8.71, 2.12, 2.43], [7.56, 0.96, 8.6], [6.89, 2.27, 3.86], [5.22, 6.13, 1.71], [2.63, 2.4, 4.03]], "H": [[3.77, 9.12, 0.63], [8.66, 4.58, 3.91], [8.72, 4.98, 5.61], [0.07, 0.43, 1.37], [0.83, 8.53, 0.62], [3.83, 4.58, 5.92], [0.68, 6.34, 6.35], [1.17, 2.42, 8.57], [9.12, 2.16, 7.68], [5.05, 0.84, 8.66], [1.73, 4.92, 3.1], [0.62, 1.95, 4.46], [0.3, 0.8, 8.66], [8.49, 3.3, 5.07], [2.13, 5.87, 6.46], [1.21, 1.32, 0.89], [0.9, 2.46, 6.28], [3.15, 7.25, 2.03], [3.23, 3.09, 3.44], [0.4, 9.39, 3.83], [2.9, 4.85, 4.32], [9.4, 1.03, 5.89], [8.17, 0.59, 3.98], [9.38, 2.33, 0.01]], "Si": [[3.23, 7.54, 5.04], [7.05, 3.4, 6.79], [3.54, 0.82, 5.59], [0.07, 5.45, 1.65], [5.31, 7.88, 2.49], [4.2, 4.63, 2.2], [2.54, 0.79, 2.94], [4.76, 0.61, 2.85], [6.46, 5.87, 6.32], [1.29, 6.89, 8.7], [4.74, 2.45, 1.5], [2.7, 0.54, 8.04], [6.63, 2.26, 0.18], [4.4, 3.54, 8.06], [1.2, 8.67, 6.63], [8.98, 4.3, 7.99], [8.35, 6.68, 8.07], [5.39, 4.46, 4.09], [6.73, 5.25, 9.04]]}}, "density": {"method": "It's an input.", "g_per_cm3": 2.79}, "pressure": {"method": "The static pressure at that density, in r²SCAN+rVV10 by our DFT code.", "known_error": "It was within 1.5 GPa of VASP's in 19 films. It depends on the quench, and isn't a prediction of a deposited film's stress.", "caution": "Some of these results are doubtful; see the notes after them.", "gpa": 13.8, "notes_on_the_results": {"caution": ["At this density the quenched network is strongly compressed, so the values below aren't those of a film that is free of stress."]}}, "thermal_conductivity": {"method": "Calculated by the harmonic theory of Allen and Feldman, in r²SCAN+rVV10 without spin, by our plane-wave PAW DFT code. That relaxed the cell's atoms again at its volume, to 0.003 eV/Å, and found its force constants by perturbation theory, at 500 eV and the k-point (¼, ¼, ¼). They were interpolated to 4×4×4 wavevectors, with the long-ranged forces of the Born charges. A mode's diffusivity sums its couplings to the others by the heat flux, and we gave that sum's delta function a Gaussian's standard deviation of 2.5 meV, which is four spacings of the lower half of the modes. The modes have Bose–Einstein statistics, and the structure is frozen at every temperature. Anharmonicity, the long free paths of sound waves, any electrons' heat and a film's interfaces are left out.", "known_error": "It failed its check, and can read far too low. For 17 films of silicon nitride, silicon and carbon at room temperature, it gave a median 0.7 of the measured value, and 0.4 to 1.0 for eight in ten. It told them apart no better than one constant does. Hydrogenated silicon came out at a third of the measured value, and a bulk diamond-like carbon at under a tenth. Three carbon films read 0.8 to 1.5 at room temperature, and 0.4 to 0.9 at 100 K.", "cautions": ["Some of these results are doubtful; see the notes after them."], "at_300_k_w_per_m_k": 1.26, "along_x_y_and_z_at_300_k_w_per_m_k": [1.27, 1.18, 1.32], "by_temperature_w_per_m_k": {"100 K": 0.426, "150 K": 0.71, "200 K": 0.939, "250 K": 1.12, "300 K": 1.26, "400 K": 1.45, "500 K": 1.57, "600 K": 1.65}, "notes_on_the_results": {"cautions": ["In this cell, halving or doubling the Gaussian changes the value at 100 K by 27%."]}}, "dielectric_response": {"method": "Perturbation theory in r²SCAN+rVV10 by our DFT code, on a shifted 2×2×2 mesh, with the ions' part from the harmonic modes at Γ. One soft mode can dominate that part in a cell.", "known_error": "These weren't checked against measurements, and defect levels in a quenched cell's gap can inflate them. In 16 cells the electronic constant was a median 7% above that of a method in VASP, and the static one 11%.", "electronic_dielectric_constant": 11.8, "static_dielectric_constant": 14.6, "mean_born_charges_e": {"C": -0.53, "H": 0.0, "Si": 1.95}}, "notes_on_the_results": {"remarks": ["1 of the 6 melts ended with crystallites or stacked layers, and is left out."]}, "run_times": ["r²SCAN+rVV10 relaxation, perturbation theory with a field and Allen–Feldman sums in our DFT code (113 atoms): 444 s on 16 vCPUs (AMD EPYC)."]}